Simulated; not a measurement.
{"formula": "C12H8CdN2O5", "space_group": "P-1", "property": "relaxed structure and formation energy", "method": {"name": "r²SCAN+rVV10", "program": "dft", "known_error": "On molecular and organic crystals with hydrogen in our tests, none with a Hubbard U, it put 14 formation energies 0.1 eV per atom below their measured enthalpies, and made volumes 5% too small, on average. Its competing phases and elements may have used any of our builds. Put on one zero, their energies agreed within 0.13 meV per atom in nine of ten, but about one magnetic run in fifty ended in another state."}, "notes": ["The hull is built from a list of measured and predicted phases of these elements, in the same method. Most of those were relaxed by a learned potential and then loosely by DFT, which in a few left the potential's cell as it was.", "The formation energy leaves out zero-point energy, which matters with so much hydrogen.", "An organic compound can lie far above the hull and still keep, since its bonds change only over high barriers.", "The groups are judged by their atoms' distances, and leave out bonds to metals.", "A label such as N1 counts that element's sites, in the structure's order.", "The formation energy is relative to N₂ molecules, H₂ molecules, hcp Cd, graphite and O₂ molecules.", "Our list of phases has no other structure of this formula, so none was compared.", "The gap in r²SCAN+rVV10 is typically 20 to 30% too narrow, by our tests."], "values": {"formation_energy_eV_per_atom": -0.407, "energy_above_hull_meV_per_atom": 183, "cohesive_energy_eV_per_atom": 5.28, "band_gap_eV": 2.81, "gap_is_direct": false, "least_direct_gap_eV": 2.91, "density_g_per_cm3": 2.27, "volume_Å3_per_atom": 9.73, "magnetic_order": "none", "covalent_groups_of_non_metals_per_formula_unit": {"C12H6N2O4": 1, "H2O": 1}, "dimensions_of_bonding": 3, "is_polar": false, "nearest_neighbours_Å": {"H–O": 0.97, "H–C": 1.08, "C–O": 1.24, "N–C": 1.33, "C–C": 1.38, "Cd–O": 2.25}, "neighbours": {"N1 and N2": "2 C at 1.33 to 1.34 Å (120° apart) and 1 Cd at 2.29 to 2.36 Å", "H1 and H8": "1 O at 0.97 to 0.98 Å, facing 1 O at 1.86 to 1.89 Å (O–H···O 174 to 179°)", "H2, H3, H4, H5, H6 and H7": "1 C at 1.08 Å", "Cd": "6 O (5 at 2.25 to 2.53 and 1 at 2.95 Å) and 2 N at 2.29 and 2.36 Å", "C1 and C3": "1 H at 1.08 Å, 1 N at 1.33 Å and 1 C at 1.38 to 1.39 Å (N–C–C 122 to 123°)", "C2, C4, C7 and C11": "1 H at 1.08 Å and 2 C at 1.38 to 1.39 Å (C–C–C 118 to 119°)", "C5 and C6": "1 N at 1.34 Å and 2 C at 1.39 to 1.48 Å", "C8 and C10": "3 C at 1.39 to 1.50 Å", "C9 and C12": "2 O at 1.24 to 1.27 Å (123 to 125° apart) and 1 C at 1.49 to 1.50 Å", "O1 and O4": "1 C at 1.26 Å and 2 Cd at 2.44 to 2.53 Å", "O2": "1 C at 1.27 Å and 1 Cd at 2.25 Å (C–O–Cd 108°)", "O3": "2 H at 0.97 and 0.98 Å (105° apart)", "O5": "1 C at 1.24 Å and 1 Cd at 2.95 Å (C–O–Cd 76°)"}, "shortest_distances_of_other_pairs_Å": {"Cd–C": 2.78, "Cd–Cd": 3.95}, "lowest_mixture_of_other_formulas": [{"formula": "C", "share_of_atoms": 0.375}, {"formula": "NH4CH2O2N", "space_group": "Ibam", "share_of_atoms": 0.295, "formation_energy_eV_per_atom": -0.731, "structure_is_from": "the Materials Project"}, {"formula": "(NH4)2CO3·H2O", "space_group": "Pnma", "share_of_atoms": 0.152, "formation_energy_eV_per_atom": -0.855, "structure_is_from": "OQMD"}, {"formula": "CdCO3", "space_group": "R-3c", "share_of_atoms": 0.089, "formation_energy_eV_per_atom": -1.547, "structure_is_from": "the Materials Project"}, {"formula": "Cd(OH)2", "space_group": "Cm", "share_of_atoms": 0.089, "formation_energy_eV_per_atom": -1.19, "structure_is_from": "the Materials Project"}], "energy_above_that_mixture_meV_per_atom": 183}, "structure": {"cell": {"a": 6.651, "b": 9.28, "c": 9.384, "alpha": 105.09, "beta": 92.57, "gamma": 101.57}, "sites": [["N", "2i", 0.2307, 0.2056, 0.345], ["N", "2i", 0.243, 0.9587, 0.1183], ["H", "2i", 0.1223, 0.3969, 0.7941], ["H", "2i", 0.2072, 0.2954, 0.566], ["H", "2i", 0.2253, 0.5614, 0.5443], ["H", "2i", 0.2391, 0.7284, 0.0412], ["H", "2i", 0.2412, 0.2062, 0.9119], ["H", "2i", 0.2578, 0.7301, 0.7794], ["H", "2i", 0.297, 0.3945, 0.0826], ["H", "2i", 0.3548, 0.3978, 0.808], ["Cd", "2i", 0.2415, 0.9687, 0.3723], ["C", "2i", 0.2238, 0.3224, 0.4612], ["C", "2i", 0.2351, 0.4691, 0.4485], ["C", "2i", 0.242, 0.833, 0.0096], ["C", "2i", 0.2446, 0.1004, 0.9396], ["C", "2i", 0.2464, 0.0917, 0.0854], ["C", "2i", 0.2517, 0.2283, 0.2104], ["C", "2i", 0.2514, 0.8342, 0.8626], ["C", "2i", 0.252, 0.9709, 0.8274], ["C", "2i", 0.2604, 0.981, 0.6714], ["C", "2i", 0.2638, 0.4951, 0.3107], ["C", "2i", 0.2748, 0.3739, 0.19], ["C", "2i", 0.2871, 0.6539, 0.2947], ["O", "2i", 0.1425, 0.0518, 0.6233], ["O", "2i", 0.1307, 0.7129, 0.3188], ["O", "2i", 0.2521, 0.4524, 0.8529], ["O", "2i", 0.384, 0.9162, 0.5933], ["O", "2i", 0.4545, 0.7182, 0.2624]], "relaxed_in": "r²SCAN+rVV10", "before_relaxation": {"source": "a measured one from the Crystallography Open Database", "space_group": "P-1", "cell": {"a": 6.784, "b": 9.33, "c": 9.444, "alpha": 104.63, "beta": 92.32, "gamma": 100.42}, "sites": [["N", "2i", 0.2291, 0.2017, 0.3438], ["N", "2i", 0.2443, 0.9596, 0.1194], ["H", "2i", 0.12, 0.439, 0.822], ["H", "2i", 0.195, 0.299, 0.547], ["H", "2i", 0.23, 0.552, 0.538], ["H", "2i", 0.248, 0.751, 0.035], ["H", "2i", 0.254, 0.193, 0.919], ["H", "2i", 0.258, 0.77, 0.8], ["H", "2i", 0.288, 0.39, 0.1], ["H", "2i", 0.329, 0.407, 0.818], ["Cd", "2i", 0.2418, 0.9655, 0.3711], ["C", "2i", 0.223, 0.3186, 0.4593], ["C", "2i", 0.2366, 0.4642, 0.4465], ["C", "2i", 0.2439, 0.8351, 0.0095], ["C", "2i", 0.246, 0.1015, 0.9413], ["C", "2i", 0.2473, 0.0908, 0.085], ["C", "2i", 0.2509, 0.2273, 0.2098], ["C", "2i", 0.2524, 0.837, 0.8634], ["C", "2i", 0.253, 0.9745, 0.8289], ["C", "2i", 0.2596, 0.9847, 0.6724], ["C", "2i", 0.2665, 0.4916, 0.3118], ["C", "2i", 0.2739, 0.372, 0.1916], ["C", "2i", 0.2924, 0.6515, 0.2969], ["O", "2i", 0.1375, 0.0483, 0.6233], ["O", "2i", 0.1428, 0.7143, 0.3221], ["O", "2i", 0.239, 0.4591, 0.8498], ["O", "2i", 0.3871, 0.9238, 0.5963], ["O", "2i", 0.4545, 0.7106, 0.2614]]}}, "measured": ["The calculation began from the structure of COD 4317944 (Inorganic Chemistry, 2002, doi:10.1021/ic011192h)."], "notes_on_the_results": {"notes": ["DFT reaches this structure both by itself and after a learned potential has taken the relaxation's first steps. No distortion of lower symmetry was looked for, except any that an order of spins or orbitals brings, so the crystal may be unstable against one.", "Through its 2 N and 6 O, Cd shares edges with 2 Cd. That count leaves out C.", "No moments survive from a start with parallel spins.", "The band gap is indirect, from the zone-boundary point k = (0.5, 0, −0.5) to Γ. The least direct gap lies at Γ. Here k is in the reciprocal axes of the conventional cell."]}, "run_times": {"relaxation_and_ground_state": ["The learned potential PET-MAD, first guess at the structure, which DFT may not use (56 atoms): 25 s on 4 vCPUs (Intel Xeon).", "r²SCAN+rVV10 single point, 2 runs (56 atoms, 24 k-points, spin-polarised): 19 to 22 s each on 16 vCPUs (AMD EPYC).", "r²SCAN+rVV10 relaxation, 3 runs (56 atoms): from 31 s (12 k-points, 10 steps) to 51 s (24 k-points, 14 steps) on 16 vCPUs (AMD EPYC), summing to 1.9 min.", "r²SCAN+rVV10 single point with band energies, 3 runs (56 atoms, 24 k-points): from 17 s (bands at 30 k-points) to 29 s (bands at 85 k-points) on 16 vCPUs (AMD EPYC), summing to 63 s.", "Together these used 60 vCPU-minutes."]}}